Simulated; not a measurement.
{"formula": "CaScSb", "space_group": "P4/nmm", "property": "orbital make-up of the electronic states", "method": {"name": "r²SCAN+rVV10, with Löwdin's projections of the states", "program": "our DFT code", "known_error": "In our tests on 61 crystals, our DFT code and VASP agreed within 0.05 eV on a centre and 1 point on a share nine times in ten, but another choice of orbitals often changes a share by 10 to 60% of itself, and typically moves a centre by 0.1 eV, or by 0.3 for an early metal's d and 0.7 for a metal's p."}, "notes": ["Our DFT code projects the states on free atoms' orbitals, made orthogonal by Löwdin's method, and our own script averages over energy, so counts and shares are approximate.", "A shell's centre is the mean energy of the middle 80% of its filled states, over all its element's atoms, and its marks are the means around their 10% and 90% points. Its count includes its share of the bonds, so a formally empty shell has one too.", "Energies are from the Fermi level, and states are counted down to −17 eV. A shell may have gaps between its marks, so its centre is a mean and needn't be a level. Weight in a distant band can pull a mark far out, and the centre too.", "Densities of states are of both spins, and are converged to about 5%, except beside narrow peaks and in dips. Those at the Fermi level are averaged over about 0.1 eV, so beside a steep edge they take in its tail.", "The rest of the states lies in shells that aren't named, such as most elements' outer s, or in no orbital, as between the atoms. Most metals' empty p shells aren't projected on, so their neighbours' counts and shares take in part of that weight.", "The empty d shell of Ca is projected on for the shares, and not for the counts.", "The d shells of Ca and Sc are wide enough to take in part of the neighbours' states, so their weight in the filled states and at the Fermi level can be too high.", "These states are calculated without spin–orbit coupling, which would split Sb 5p.", "The remaining notes are on the crystal's structure and ground state.", "r²SCAN+rVV10 can give a metal moments that are too large, or that the real one lacks, and can choose the wrong order."], "caution": "The crystal's structure or ground state is in some doubt; see the notes after the results.", "values": {"filled_shells": {"Sc 3d": {"electrons_per_atom": 2.0, "centre_eV": -1.12, "lower_mark_eV": -4.2, "upper_mark_eV": -0.2}, "Sb 5s": {"electrons_per_atom": 1.7, "centre_eV": -9.66, "lower_mark_eV": -10.0, "upper_mark_eV": -8.5}, "Sb 5p": {"electrons_per_atom": 4.5, "centre_eV": -2.85, "lower_mark_eV": -4.1, "upper_mark_eV": -1.8}}, "states_at_the_fermi_level_per_eV_per_atom": 0.24, "mean_states_per_eV_per_atom_in_ranges_from_the_fermi_level": {"−1.5 to 0 eV": 0.45, "−0.3 to 0 eV": 1.13, "0 to 0.3 eV": 0.33, "0 to 1.5 eV": 0.71}, "shares_at_the_fermi_level_percent": {"Sc 3d": 58, "Ca 3d": 21, "Sb 5p": 7, "Sb 5s": 1, "the rest": 13}, "states_at_the_fermi_level_per_eV_per_atom_of_its_element": {"Ca 3d": 0.15, "Sc 3d": 0.42, "Sb 5s": 0.004, "Sb 5p": 0.051}}, "structure": {"origin_choice": 2, "cell": {"a": 4.453, "c": 8.175}, "sites": [["Ca", "2c", 0.25, 0.25, 0.3459], ["Sc", "2a", 0.75, 0.25, 0], ["Sb", "2c", 0.25, 0.25, 0.7456]], "relaxed_in": "r²SCAN+rVV10", "starting_structure": "a calculated one from the Alexandria database"}, "ground_state": {"method": "r²SCAN+rVV10", "program": "our DFT code", "energy_above_hull_meV_per_atom": 36, "magnetic_order": "antiferromagnetic", "kind_of_order_is_decided_in_this_method": false}, "notes_on_the_results": {"notes": ["Within 1.5 eV of the Fermi level the density of states, per eV and atom and averaged over about 0.1 eV, is highest (1.60) at −0.30 eV. It stays above half of that from −0.47 to −0.12 eV. Unaveraged, it is under 0.002, as in a gap or a very light band, from about −1.40 to −0.80 eV.", "The remaining notes are on the crystal's structure and ground state.", "The crystal lies 36 meV per atom above another structure of this formula, one from Alexandria in space group I4/mmm.", "The magnetic order is undecided, since the lowest states are too close to rank with confidence.", "In its magnetic order, a distortion strains the crystal by up to 1.2%, which is averaged out in the structure that is given."]}, "run_times": {"this_property": ["Our DFT code, r²SCAN+rVV10 single point with density of states, 2 runs (12 atoms, 6×6×6 k-mesh, 12×12×12 k-mesh for the density of states, spin-polarised): 1.7 to 1.9 min each on 16 vCPUs (Intel Xeon).", "Of these, the runs added for the analysis of the shells (methods run: r²SCAN+rVV10) used 27 vCPU-minutes.", "Of these, the runs added for the analysis of the Fermi level (methods run: r²SCAN+rVV10) used 30 vCPU-minutes.", "A calculation may also rest on runs that weren't added for it."]}}